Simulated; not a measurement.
{"formula": "CeWO4Cl", "space_group": "Pc", "property": "a calculation that gave no result", "of": "relaxed structure and ground state", "method": {"name": "vdW-DF2", "program": "VASP 6.6.1", "in_general": "The crystal is relaxed with density functional theory in VASP, a plane-wave PAW code, using vdW-DF2, a nonlocal van der Waals functional, with spin. DFT starts from a learned potential's guess (PET-MAD or PET-OMat) where that lies near the starting structure, and from the starting structure too where the guess goes far. A few collinear magnetic orders are tried wherever a moment survives, and the relaxation keeps the starting symmetry unless such an order lowers it. All this is at 0 K, for perfectly ordered crystals, without zero-point energy, spin–orbit coupling or a Hubbard U. VASP gives the energies, forces and stresses, and our own optimiser moves the atoms and the cell, with the stress corrected for the finite cutoff."}, "notes": ["Its times may leave out other runs that it had begun."], "structure": {"relaxed_in": null, "starting_structure": "a measured one from the Crystallography Open Database", "before_relaxation": {"space_group": "Pc", "cell": {"a": 19.606, "b": 5.895, "c": 7.801, "beta": 101.47}, "sites": [["Ce", "2a", 0, 0.0523, 0], ["Ce", "2a", 0.2076, 0.447, 0.8499], ["Ce", "2a", 0.5, 0.0542, 0.7458], ["Ce", "2a", 0.7077, 0.4475, 0.1028], ["W", "2a", 0.2817, 0.0029, 0.1087], ["W", "2a", 0.4254, 0.4984, 0.9294], ["W", "2a", 0.7819, 0.0014, 0.9141], ["W", "2a", 0.9262, 0.497, 0.7389], ["O", "2a", 0.2398, 0.276, 0.586], ["O", "2a", 0.2408, 0.2702, 0.1498], ["O", "2a", 0.2746, 0.0764, 0.8788], ["O", "2a", 0.335, 0.494, 0.9282], ["O", "2a", 0.3714, 0.008, 0.673], ["O", "2a", 0.4269, 0.4361, 0.705], ["O", "2a", 0.47, 0.243, 0.0193], ["O", "2a", 0.4741, 0.2338, 0.4542], ["O", "2a", 0.7403, 0.2711, 0.8424], ["O", "2a", 0.7413, 0.2776, 0.3952], ["O", "2a", 0.7705, 0.0649, 0.1379], ["O", "2a", 0.834, 0.487, 0.669], ["O", "2a", 0.8715, 0.028, 0.4291], ["O", "2a", 0.9343, 0.4565, 0.9679], ["O", "2a", 0.9731, 0.239, 0.2623], ["O", "2a", 0.9741, 0.2463, 0.7056], ["Cl", "2a", 0.0917, 0.4903, 0.0445], ["Cl", "2a", 0.1145, 0.0108, 0.8077], ["Cl", "2a", 0.5919, 0.4882, 0.7957], ["Cl", "2a", 0.615, 0.0153, 0.0579]]}}, "notes_on_the_results": {"notes": ["It was stopped before it finished."]}, "run_times": {"this_calculation": ["The learned potential PET-MAD, first guess at the structure, which DFT may not use (56 atoms): 25 s on 4 vCPUs (AMD EPYC).", "VASP, vdW-DF2 single point, 2 runs (56 atoms, 9 k-points, spin-polarised, light settings): 2.2 to 2.5 h each on 32 vCPUs.", "The learned potential PET-OMat, finite-difference Hessian to precondition DFT's relaxation, 2 runs (56 atoms): 42 s each on 4 vCPUs (AMD EPYC).", "VASP, vdW-DF2 relaxation, unfinished, 2 runs (56 atoms, spin-polarised): 5.0 h (24 k-points) and 10 h (9 k-points) on 32 vCPUs.", "Together these used 633 vCPU-hours."]}}